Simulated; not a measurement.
{"formula": "AgCu2O2(SO4)2", "space_group": "C2/m", "property": "relaxed structure and formation energy", "method": {"name": "r²SCAN", "program": "dft", "known_error": "On oxides and halides in our tests, it missed measured formation enthalpies by 0.07 eV per atom and volumes by 1% on average. Its competing phases and elements may have used any of our builds. Put on one zero, their energies agreed within 0.13 meV per atom in nine of ten, but about one magnetic run in fifty ended in another state."}, "notes": ["A learned potential took the relaxation's first steps, and DFT finished it. No distortion of lower symmetry was looked for, except any that an order of spins or orbitals brings, so the crystal may be unstable against one.", "The hull is built from a list of measured and predicted phases of these elements, in the same method. Most of those were relaxed by a learned potential and then loosely by DFT, which in a few left the potential's cell as it was.", "In our tests the cohesive energies of 22 transition metals missed by 0.4 eV per atom on average, and a compound carries its elements' errors in proportion.", "A label such as O1 counts that element's sites, in the structure's order.", "The formation energy is relative to fcc Ag, fcc Cu, orthorhombic S₈ and O₂ molecules.", "Our list of phases has no other structure of this formula, so none was compared.", "r²SCAN binds monovalent Cu in oxides too weakly against divalent Cu and the metal, by about 0.1 eV for each Cu atom in our test against measurement. So it makes Cu₂O unstable against CuO and Cu, though the real one is stable.", "Without a U, r²SCAN can turn an insulating oxide or halide with moments into a metal.", "r²SCAN can give a metal moments that are too large, or that the real one lacks, and can choose the wrong order."], "caution": "Some of these results are doubtful; see the notes after them.", "structure": {"cell": {"a": 8.705, "b": 5.9, "c": 7.951, "beta": 119.39}, "sites": [["Ag", "2a", 0, 0, 0], ["Cu", "4f", 0.25, 0.25, 0.5], ["S", "4i", 0.4255, 0, 0.208], ["O", "4i", 0.1628, 0, 0.545], ["O", "4i", 0.306, 0, 0.0026], ["O", "4i", 0.3355, 0, 0.3222], ["O", "8j", 0.0421, 0.2905, 0.2568]], "relaxed_in": "r²SCAN", "before_relaxation": {"source": "a calculated one from the Materials Project", "space_group": "C2/m", "cell": {"a": 8.974, "b": 6.051, "c": 8.307, "beta": 121.59}, "sites": [["Ag", "2a", 0, 0, 0], ["Cu", "4f", 0.25, 0.25, 0.5], ["S", "4i", 0.4194, 0, 0.2075], ["O", "4i", 0.1664, 0, 0.5419], ["O", "4i", 0.3029, 0, 0.0029], ["O", "4i", 0.3245, 0, 0.3085], ["O", "8j", 0.0349, 0.2934, 0.2604]]}}, "values": {"formation_energy_eV_per_atom": -0.869, "energy_above_hull_meV_per_atom": 147, "cohesive_energy_eV_per_atom": 3.87, "band_gap_eV": 0.0, "states_at_fermi_level_per_eV_per_atom": 0.06, "unenhanced_sommerfeld_coefficient_mJ_per_K2_per_mol_of_atoms": 0.15, "density_g_per_cm3": 4.29, "volume_Å3_per_atom": 11.86, "magnetic_order": "ferromagnetic", "kind_of_order_is_decided_in_this_method": false, "net_moment_μB_per_formula_unit": 1.0, "dimensions_of_bonding": 3, "is_polar": false, "nearest_neighbours_Å": {"S–O": 1.44, "Cu–O": 1.77, "Ag–O": 2.55}, "neighbours": {"Ag": "8 O (4 at 2.55, 2 at 2.65 and 2 at 2.78 Å)", "Cu": "6 O (2 at 1.77, 2 at 1.91 and 2 at 2.40 Å) [CuO₆ octahedron, uneven bonds, angles 84 to 96°]", "S": "4 O (1 at 1.44, 1 at 1.46 and 2 at 1.52 Å)", "O1": "2 Cu at 1.77 Å (113° apart)", "O2": "1 S at 1.44 Å and 1 Ag at 2.65 Å (S–O–Ag 100°)", "O3": "1 S at 1.46 Å, 2 Cu at 2.40 Å and 1 Ag at 2.78 Å", "O4": "1 S at 1.52 Å, 1 Cu at 1.91 Å (S–O–Cu 123°) and 1 Ag at 2.55 Å"}, "shortest_distances_of_other_pairs_Å": {"Cu–Cu": 2.95, "Ag–Cu": 3.77}, "lowest_mixture_of_other_formulas": [{"formula": "CuSO4", "space_group": "Pnma", "share_of_atoms": 0.6, "formation_energy_eV_per_atom": -1.219, "structure_is_from": "the Materials Project"}, {"formula": "Ag2SO4", "space_group": "Fddd", "share_of_atoms": 0.233, "formation_energy_eV_per_atom": -0.986, "structure_is_from": "the Materials Project"}, {"formula": "O2", "space_group": "C2/m", "share_of_atoms": 0.089, "formation_energy_eV_per_atom": -0.028, "structure_is_from": "the Materials Project"}, {"formula": "Cu3O4", "space_group": "P2_1/c", "share_of_atoms": 0.078, "formation_energy_eV_per_atom": -0.668, "structure_is_by_analogy": true}], "energy_above_that_mixture_meV_per_atom": 147}, "notes_on_the_results": {"notes": ["The states at the Fermi level are averaged over about 0.1 eV. Its bands overlap so little that this average may be what gives it most of them, so they and the Sommerfeld coefficient are only rough.", "Through its 8 O, Ag shares edges with 4 Cu and 2 S, and corners with 4 S. Through its 6 O, Cu shares edges with 2 Ag and 2 Cu, and corners with 4 S. Through its 4 O, S shares an edge with 1 Ag, and corners with 2 Ag and 4 Cu.", "The relaxed crystal is itself among the listed phases, one from the Materials Project, and the Materials Project or the COD lists a sample in its space group. But such lists sometimes leave out a sample's hydrogen, and with so much oxygen that one may really be a hydrate or a hydroxide, so this crystal needn't have been made.", "The magnetic order is undecided, since the lowest states are too close to rank with confidence.", "Any gap is under 0.05 eV, as the valence and conduction bands touch or nearly do."]}, "run_times": {"relaxation_and_ground_state": ["r²SCAN single point, 2 runs (15 atoms): 13 s (60 k-points, spin-polarised) and 15 s (120 k-points, light settings) on 4 vCPUs (AMD EPYC).", "r²SCAN single point, 19 runs (spin-polarised): from 6 s (15 atoms, 120 k-points, light settings) to 88 s (60 atoms, 96 k-points) on 16 vCPUs (AMD EPYC), summing to 6.1 min.", "r²SCAN relaxation, 5 runs (spin-polarised): from 19 s (15 atoms, 120 k-points, 8 steps) to 81 s (60 atoms, 32 k-points, 7 steps) on 16 vCPUs (AMD EPYC), summing to 4.7 min.", "r²SCAN single point, 2 runs (spin-polarised, light settings): 17 s (15 atoms, 120 k-points) and 17 s (30 atoms, 64 k-points) on 16 vCPUs (AMD EPYC).", "r²SCAN single point with band energies, 3 runs (15 atoms, 384 k-points, spin-polarised): from 17 s (bands at 46 k-points) to 30 s (bands at 218 k-points) on 16 vCPUs (AMD EPYC), summing to 65 s.", "Together these used 3.4 vCPU-hours."]}}